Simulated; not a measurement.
{"formula": "Na3AsF6", "space_group": "P2_1/c", "property": "Bader charges", "method": {"name": "r²SCAN, with Bader's analysis of the density", "program": "our DFT code", "known_error": "In our tests on over 100 crystals, our DFT code's and VASP's mean charges of an element differed by 0.01 e in the median, and by about 0.3 e at most, in perchlorates, where our DFT code's match a calculation with all the electrons."}, "notes": ["A Bader charge is not an oxidation state: in a salt it's usually smaller, and in an alloy it also counts how the atoms share the space.", "Our own script averages the atoms' charges, and gives any maximum of the density on a bond between two like atoms of a non-metal or metalloid to those atoms.", "The remaining notes are on the crystal's structure and ground state.", "The gap of a halide in r²SCAN is typically 25 to 35% too narrow, by our tests."], "values": {"mean_charges_e": {"Na": 0.91, "As": 2.02, "F": -0.79}, "mean_basin_volumes_Å3": {"Na": 8.3, "As": 10.8, "F": 15.9}}, "structure": {"cell": {"a": 5.561, "b": 5.836, "c": 9.725, "beta": 123.74}, "sites": [["Na", "2a", 0, 0, 0], ["Na", "4e", 0.22, 0.063, 0.7406], ["As", "2d", 0.5, 0, 0.5], ["F", "4e", 0.1411, 0.1808, 0.4421], ["F", "4e", 0.2433, 0.7111, 0.4185], ["F", "4e", 0.3982, 0.07, 0.2652]], "relaxed_in": "r²SCAN", "starting_structure": "a calculated one from the Alexandria database"}, "ground_state": {"method": "r²SCAN", "program": "our DFT code", "energy_above_hull_meV_per_atom": 69, "magnetic_order": "none"}, "run_times": {"this_property": ["Our DFT code, r²SCAN single point with Bader charges (20 atoms, 150 k-points): 9 s on 16 vCPUs (Intel Xeon)."]}}